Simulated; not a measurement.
{"formula": "FeCr2O4", "space_group": "Fd-3m", "property": "the elastic constants, and the bulk, shear and Young's moduli, in a hybrid", "method": {"name": "small strains in a hybrid, starting from the crystal as relaxed in r²SCAN0", "program": "dft", "run_in": "r²SCAN0", "as_run": ["The DFT code strained the relaxed crystal in r²SCAN0. Its stresses aren't corrected for its coarse k-mesh, since r²SCAN may not hold this insulator's state."], "in_general": "The crystal is strained slightly along each independent direction, in the hybrid that relaxed it and its own magnetic order. Each cell's atoms are relaxed on a coarse k-mesh, and r²SCAN's change of stress on a fine one corrects for that, except in a magnetic or correlated insulator, or where a strain nearly closes r²SCAN's gap. The moduli are Hill's means at 0 K. The DFT code relaxes the crystal and each strained cell's atoms, and gives the stresses. Our own scripts combine them and fit the constants."}, "caution": "Some of these results are doubtful; see the notes after them.", "values": {"bulk_modulus_in_GPa": 208, "shear_modulus_in_GPa": 72, "Young's_modulus_in_GPa": 194}, "structure": {"origin_choice": 2, "cell": {"a": 8.348}, "sites": [["Fe", "8a", 0.125, 0.125, 0.125], ["Cr", "16d", 0.5, 0.5, 0.5], ["O", "32e", 0.2629, 0.2629, 0.2629]], "relaxed_in": "r²SCAN0", "starting_structure": "a measured one from the Crystallography Open Database"}, "notes_on_the_results": {"notes": ["The DFT code strained the relaxed crystal in r²SCAN0. Its stresses aren't corrected for its coarse k-mesh, since r²SCAN may not hold this insulator's state.", "Elastic constants in GPa (atoms relaxed under strains of about 1%, averaged over magnetic domains): C₁₁ = 270, C₁₂ = 177, C₄₄ = 97.1.", "A polycrystal, by Hill's mean: bulk modulus 208 GPa, shear modulus 72.3 GPa, Young's modulus 194 GPa, Poisson's ratio 0.34."]}, "run_times": {"this_calculation": ["r²SCAN0 relaxation in a fixed cell for the elastic constants, 13 runs (28 atoms, 32 k-points, spin-polarised): from 65 min (7 steps) to 2.7 h (8 steps) on 16 vCPUs, summing to 23 h."]}}